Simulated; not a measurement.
{"formula": "C22H30N4O12Zn3", "space_group": "P-1", "property": "effective masses", "method": {"name": "r²SCAN+rVV10 without spin–orbit coupling or phonons, as the bare bands' conductivity masses, averaged over each edge's carriers at 300 K", "program": "The DFT code and BoltzTraP2 26.3.1"}, "notes": ["A carrier's mass is the harmonic mean over directions.", "The distance to the next band is the least at one k-point, among the states within 0.1 eV of the edge.", "A density-of-states mass gives the effective density of states at 300 K, and can lie under the conductivity mass where a band isn't parabolic.", "Values are capped at 50 mₑ. A heavier mass is only rough, and the interpolation's noise can make it far too light.", "Coordinates of k are in the reciprocal axes of the conventional cell.", "The remaining notes are on the crystal's structure and ground state.", "The gap in r²SCAN+rVV10 is typically 20 to 30% too narrow, by our tests."], "caution": "Some of these results are doubtful; see the notes after them.", "structure": {"cell": {"a": 8.245, "b": 9.428, "c": 9.905, "alpha": 69.18, "beta": 70.4, "gamma": 71.62}, "sites": [["N", "2i", 0.3192, 0.3073, 0.491], ["N", "2i", 0.3814, 0.5341, 0.3513], ["H", "2i", 0.0114, 0.305, 0.2505], ["H", "2i", 0.04, 0.6631, 0.4315], ["H", "2i", 0.0857, 0.143, 0.3942], ["H", "2i", 0.1287, 0.5106, -0.0007], ["H", "2i", 0.1396, 0.7652, 0.5777], ["H", "2i", 0.2212, 0.6685, 0.9779], ["H", "2i", 0.2205, 0.5084, 0.1381], ["H", "2i", 0.2917, 0.7669, 0.3574], ["H", "2i", 0.2942, 0.737, 0.1893], ["H", "2i", 0.3359, 0.2337, 0.2104], ["H", "2i", 0.3311, 0.1486, 0.081], ["H", "2i", 0.339, 0.5403, 0.7221], ["H", "2i", 0.4155, 0.828, 0.5465], ["H", "2i", 0.4467, 0.2999, 0.0185], ["H", "2i", 0.4953, 0.723, 0.2296], ["Zn", "1a", 0, 0, 0], ["Zn", "2i", 0.2308, 0.1522, 0.6774], ["C", "2i", 0.0216, 0.7981, 0.6616], ["C", "2i", 0.0279, 0.3382, 0.8606], ["C", "2i", 0.049, 0.9107, 0.7235], ["C", "2i", 0.0672, 0.537, 0.4679], ["C", "2i", 0.1454, 0.5832, 0.0558], ["C", "2i", 0.2496, 0.4598, 0.4405], ["C", "2i", 0.3633, 0.7004, 0.2768], ["C", "2i", 0.4235, 0.9207, 0.8582], ["C", "2i", 0.4137, 0.199, 0.1095], ["C", "2i", 0.4621, 0.5742, 0.6577], ["C", "2i", 0.4977, 0.2855, 0.4295], ["O", "2i", 0.028, 0.0925, 0.1429], ["O", "2i", 0.0236, 0.215, 0.83], ["O", "2i", 0.1473, 0.0032, 0.6335], ["O", "2i", 0.1623, 0.3891, 0.8154], ["O", "2i", 0.2767, 0.9094, 0.9492], ["O", "2i", 0.4466, 0.0286, 0.7359]], "relaxed_in": "r²SCAN+rVV10", "starting_structure": "a measured one from the Crystallography Open Database"}, "values": {"electron_mass_mₑ": 48, "electron_masses_by_direction_mₑ": {"at 3° from a": 17, "at 15° from the normal to the ab plane": "over 50", "normal to the ac plane": "over 50"}, "electron_density_of_states_mass_mₑ": 14, "effective_density_of_conduction_states_at_300_K_per_cm3": 1.4e+21, "conduction_bottom_at": "zone-boundary point k = (0, 0.5, 0)", "distance_to_the_next_conduction_band_eV": 1.99, "hole_mass_mₑ": 8.6, "hole_masses_by_direction_mₑ": {"along a": 2.9, "at 23° from [1−1−1]": "over 50", "at 16° from the normal to the ab plane": "over 50"}, "hole_density_of_states_mass_mₑ": 9.6, "effective_density_of_valence_states_at_300_K_per_cm3": 7.5e+20, "valence_top_at": "zone-boundary point k = (0.5, 0.5, 0)", "distance_to_the_next_valence_band_eV": 0.54}, "ground_state": {"method": "r²SCAN+rVV10", "program": "dft", "energy_above_hull_meV_per_atom": 134, "magnetic_order": "none"}, "notes_on_the_results": {"notes": ["Electrons, whose edge lies at the zone-boundary point k = (0, 0.5, 0): 17.4 mₑ at 3° from a, 210 at 15° from the normal to the ab plane and 3300 normal to the ac plane, with a harmonic mean of 48.0. Their density-of-states mass, with all bands and valleys, is 14.4 mₑ. At the edge's own wavevector, the next band lies 2.19 eV higher. Among the states within 0.1 eV of the edge, that vertical distance falls to about 1.99 eV.", "Holes, whose edge lies at the zone-boundary point k = (0.5, 0.5, 0): 2.94 mₑ along a, 240 at 23° from [1−1−1] and 340 at 16° from the normal to the ab plane, with a harmonic mean of 8.65. Their density-of-states mass, with all bands and valleys, is 9.64 mₑ. At the edge's own wavevector, the next band lies 0.73 eV lower. Among the states within 0.1 eV of the edge, that vertical distance falls to about 0.54 eV.", "HSE06 puts the valence top at zone-boundary point k = (0.5, 0.5, 0.5), so the holes' masses may differ from these.", "The remaining notes are on the crystal's structure and ground state.", "Its volume ends 5% smaller than in the measured structure from which it began. The calculation leaves out thermal and zero-point expansion."], "on_the_method": {"known_error": "We have no test on bands as narrow as its electrons' and holes', whose masses depend strongly on the functional, and whose real carriers often hop as small polarons."}}, "run_times": {"this_property": ["r²SCAN+rVV10 single point with band energies, 5 runs (71 atoms, 3×3×3 k-mesh): from 17 s (bands at 1 k-point) to 71 s (bands at 320 k-points) on 16 vCPUs (AMD EPYC), summing to 3.8 min.", "BoltzTraP2, band interpolation and Boltzmann transport (71 atoms, 2 bands, 276 irreducible k-points): 2 s on 4 vCPUs (AMD EPYC).", "Together these used 61 vCPU-minutes."]}}